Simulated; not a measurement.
{"formula": "NaTiP2O7", "space_group": "P2_1/c", "property": "Bader charges", "method": {"name": "r²SCAN+U (U = 1.4 eV on Ti), with Bader's analysis of the density", "program": "our DFT code", "known_error": "In our tests on over 100 crystals, our DFT code's and VASP's mean charges of an element differed by 0.01 e in the median, and by about 0.3 e at most, in perchlorates, where our DFT code's match a calculation with all the electrons."}, "notes": ["Sites are numbered by element in the order of the structure's list, and are given only where an element's atoms differ by 0.05 e or more.", "A Bader charge is not an oxidation state: in a salt it's usually smaller, and in an alloy it also counts how the atoms share the space.", "Our own script averages the atoms' charges, and gives any maximum of the density on a bond between two like atoms of a non-metal or metalloid to those atoms.", "The remaining notes are on the crystal's structure and ground state.", "r²SCAN+U can choose the wrong magnetic order, or give one to a crystal that really has none.", "A U can give moments to a compound with one d electron that really has none, as it does the metal SrVO₃, and VO₂, whose ions really pair."], "caution": "The crystal's structure or ground state is in some doubt; see the notes after the results.", "values": {"mean_charges_e": {"Na": 0.91, "Ti": 2.18, "P": 3.89, "O": -1.55}, "charges_of_unlike_sites_e": {"O1": -1.55, "O2": -1.55, "O3": -1.55, "O4": -1.56, "O5": -1.55, "O6": -1.6, "O7": -1.5}, "mean_basin_volumes_Å3": {"Na": 8.6, "Ti": 8.3, "P": 2.8, "O": 15.8}}, "structure": {"cell": {"a": 8.714, "b": 5.255, "c": 13.383, "beta": 116.99}, "sites": [["Na", "4e", 0.0528, 0.2266, 0.1904], ["Ti", "4e", 0.2373, 0.2344, 0.971], ["P", "4e", 0.1848, 0.7186, 0.1153], ["P", "4e", 0.3308, 0.7454, 0.3538], ["O", "4e", 0.0223, 0.7221, 0.6282], ["O", "4e", 0.1922, 0.0618, 0.5903], ["O", "4e", 0.2088, 0.606, 0.5349], ["O", "4e", 0.2217, 0.5391, 0.8631], ["O", "4e", 0.2449, 0.0119, 0.8446], ["O", "4e", 0.3399, 0.7186, 0.737], ["O", "4e", 0.4844, 0.2429, 0.5571]], "relaxed_in": "r²SCAN+U (U = 1.4 eV on Ti)", "starting_structure": "a calculated one from the Materials Project"}, "ground_state": {"method": "r²SCAN+U", "program": "our DFT code", "energy_above_hull_meV_per_atom": 0, "magnetic_order": "ferromagnetic", "kind_of_order_is_decided_in_this_method": false}, "notes_on_the_results": {"notes": ["The basins leave out 3% of the cell, where the density is under 0.001 electrons per bohr³.", "The remaining notes are on the crystal's structure and ground state.", "The magnetic order is undecided, since the lowest states are too close to rank with confidence."]}, "run_times": {"this_property": ["Our DFT code, r²SCAN+U single point with Bader charges (44 atoms, 80 k-points, spin-polarised): 89 s on 16 vCPUs (Intel Xeon)."]}}